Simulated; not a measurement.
{"property": "adsorption energy", "adsorbate": "H2O", "adsorbate_name": "water", "adsorbate_formula": "H2O", "surface": "TiN(111), with a full layer of O in the places of the next N, and H on one O in three", "series": ["Adsorption of the hydrides of C, N, O and F on TiN(111), with a full layer of O in the places of the next N, and H on one O in three, changing the element", "Adsorption of water and the alcohols, ROH, on TiN(111), with a full layer of O in the places of the next N, and H on one O in three, changing the group R", "Adsorption of OHx on TiN(111), with a full layer of O in the places of the next N, and H on one O in three, changing the number of H", "Adsorption of oxidants on TiN(111), with a full layer of O in the places of the next N, and H on one O in three, changing the oxidant", "Adsorption of H2O on the metals, nitrides and oxides that meet in selective deposition, changing the surface", "Adsorption of H2O on TiN(111), changing how the surface is ended"], "definition": "The energy of the slab with one adsorbate, less those of the relaxed clean slab and the free adsorbate, so that a negative one means binding. It has no zero-point, thermal or spin–orbit term.", "method": "Plane-wave PAW DFT, with a dipole correction and Gaussian smearing of 0.2 eV, extrapolated to none. r²SCAN+rVV10 relaxed the slabs at a cutoff of 570 eV with a shifted 2×2 mesh, and their energies are single points with a shifted 3×3 mesh. rev-vdW-DF2 and vdW-DF2 each relaxed the lowest structure and its references again, with no search of its own (so a looser form may be lower in it) and with the slab scaled to its own lattice, at 510 eV (570 for vdW-DF2). The free adsorbate is in a box, at Γ with 0.01 eV of smearing. The DFT code's cutoffs are the middle of a smooth edge, and its single points have its search for lower electronic states. The slab's runs have no spin.", "slab": "The slab was cut from the bulk crystal, with 7 atomic layers, of which 4 are Ti. The lowest 3 are held at the bulk's places. A held layer of O covers its back. Its cell has 48 Ti, 36 N, 24 O and 4 H, and one adsorbate on one side, which is 1.08 per nm².", "search": "The learned potential PET-MAD with D3 and another learned potential proposed poses from 208 starts and 24 further moves. DFT took a few steps in 10 trials, and went on to relax 4. The search was for the whole molecule, and didn't look for its reactions, whose products may lie much lower. Starts were put in contact, so a barrier may lie between the gas and a structure here.", "known_errors": "This sort of face wasn't checked against measurements. On others r²SCAN+rVV10 mostly bound small adsorbates too strongly, with mean errors of 23% for atoms, radicals and CO on bare metals, 31% for other molecules there and 41% on bare conducting compounds. Against the RPA on its own structures, on Cu, Ru, Mo and TiN, r²SCAN+rVV10 bound molecules more strongly by 0.42 eV on average (44%, in 38 cases), and atoms and radicals by 0.45 eV (12%, in 17). rev-vdW-DF2 did so by 21% and 13%. In 70 random cases, two searches that were at least as thorough as this one differed by over 0.05 eV in five (by up to 1.2 eV, or about 50%), and in a sixth only one of them found a minimum with the molecule whole. So a lower structure is missed in a few per cent or more. In 25 cases, 1.3 to 2 times the area moved the energy by 0.02 eV on average (1%), and 0.19 at most. On ten metallic faces two more held layers moved CO's and O's energies by 0.06 eV on average (2%), and by 0.13 at most.", "notes": ["The full, ordered layer is an idealised ending."], "adsorption_energy_eV": {"r²SCAN+rVV10": -0.66, "rev-vdW-DF2": -0.6, "vdW-DF2": -0.52}, "agreement": "The 3 functionals agree on the sign. They span 0.14 eV, or 21% of r²SCAN+rVV10's value.", "log10_of_the_desorption_rate_per_s": {"about": "Only an estimate, which takes the binding energy for the barrier. Its prefactor of 1e15 per second is assumed, and could be off by two or three powers of ten. Each 0.1 eV of error in the energy is about another, and r²SCAN+rVV10 mostly binds too strongly, so the true rate is probably higher, and may lie outside the range. A reaction may come first.", "150 °C": {"r²SCAN+rVV10": 7, "range_over_the_functionals": [7, 9]}, "300 °C": {"r²SCAN+rVV10": 9, "range_over_the_functionals": [9, 10]}}, "in_r²SCAN+rVV10": {"geometry": {"about": "A bond here is a distance within 0.4 Å of the sum of two covalent radii, or 0.3 Å with H.", "binding": "No atom of it is within bonding distance of the surface. It donates 2 hydrogen bonds and accepts 1 hydrogen bond.", "hydrogen_bonds_ang": [{"surface O–H···O": 1.7}, {"adsorbate O–H···O": 2.04}, {"adsorbate O–H···O": 2.04}], "height_of_its_lowest_O_over_the_outermost_O_ang": 2.2, "its_most_changed_bonds_free_and_adsorbed_ang": {"O–H": [[0.96, 0.972], [0.96, 0.971]]}, "largest_move_in_the_slab_but_for_H_ang": {"Ti": 0.03}, "shortest_distance_to_its_periodic_images_ang": 9.07}, "parts_of_the_energy_eV": {"straining_the_slab": 0.1, "straining_the_adsorbate": 0.01, "joining_the_two_in_those_shapes": -0.77}, "rVV10's_term_within_the_whole_eV": -0.11, "bader_charges_e": {"net_on_the_adsorbate's_atoms": 0.02, "at_its_closest_bonds_before_and_after": {"surface H (which had bonds to 1 O)": [0.61, 0.65], "adsorbate O (which had bonds to 2 H)": [-1.14, -1.18], "adsorbate H (which had bonds to 1 O)": [0.57, 0.6], "surface O (which had bonds to 3 Ti)": [-1.23, -1.26]}}, "dipole_of_the_free_adsorbate_debye": 1.84, "work_function_clean_and_covered_eV": [3.53, 4.02], "d_band_centre_of_the_clean_site_from_the_fermi_level_eV": {"Ti": 0.76}, "vibrations": {"about": "Harmonic and unscaled. The slab is fixed. Modes against the surface are rough, and those under 100 cm⁻¹ aren't listed.", "free_per_cm": [3914, 3808, 1639], "adsorbed_per_cm": [3678, 3635, 1668, 727, 659, 279, 211, 135], "change_of_zero_point_energy_on_adsorption_eV": 0.11}, "structure": {"about": "In Å, from the slab's nearest atom, with z along the outward normal.", "cell_ang": [[10.347, 0.0, 0.0], [-5.174, 8.961, 0.0], [0.0, 0.0, 27.0]], "adsorbate": ["O -0.61 -1.06 1.19", "H -0.19 -1.83 0.78", "H -1.49 -1.07 0.77"], "nearest_atoms_of_the_slab": ["H 0.00 0.00 0.00", "O -2.43 -1.24 -1.03", "O 0.15 -2.72 -1.03", "O 0.14 0.25 -0.96", "Ti -1.64 0.27 -2.08", "Ti 1.05 -1.29 -2.08", "Ti -1.54 -2.67 -2.08", "H -2.46 -4.26 0.03", "O -2.44 1.75 -1.05", "O 2.73 -1.24 -1.05", "O -2.44 -4.23 -0.93", "H -5.05 0.25 0.03", "Ti -4.11 -1.30 -2.06", "H 2.74 -4.24 0.03", "Ti 0.93 -4.21 -2.06"]}}, "as_the_other_functionals_relaxed_it": {"rev-vdW-DF2": {"lattice_longer_by_percent": 0.1, "distance_from_its_H_to_Ti_ang": 3.18}, "vdW-DF2": {"lattice_longer_by_percent": 2.5, "distance_from_its_H_to_Ti_ang": 3.34}}, "orbital_levels_from_the_vacuum_eV": {"about": "An empty level within 1.2 eV of the vacuum is left out.", "r²SCAN+rVV10": {"free_adsorbate": {"highest_filled": -7.59}}}, "runs_below": "They are those on the slab with its adsorbate, and any that ran out of memory. The references' had like inputs, and are left out with their warnings. The first steps were stopped after six on purpose, which the DFT code can call a failure.", "run_times": ["relaxations with a learned potential, and not DFT (115 atoms): 27 s on one shared H100.", "search for poses with the learned potential PET-MAD-S 1.6.0 and D3 (115 atoms): 1,250 s on 16 vCPUs (AMD EPYC).", "r²SCAN+rVV10 first steps from several poses in the DFT code, 3 runs (115 atoms): 248 to 907 s each on 8 vCPUs (AMD EPYC).", "r²SCAN+rVV10 relaxation, 2 runs (115 atoms): 198 to 242 s each on 8 vCPUs (AMD EPYC).", "r²SCAN+rVV10 forces at displaced structures, for vibrations, in the DFT code (115 atoms): 921 s on 8 vCPUs (AMD EPYC).", "r²SCAN+rVV10 single point, 2 runs (115 atoms): 456 to 569 s each on 8 vCPUs (AMD EPYC).", "rev-vdW-DF2 relaxation (115 atoms): 108 s on 8 vCPUs (AMD EPYC).", "rev-vdW-DF2 single point (115 atoms): 89 s on 8 vCPUs (AMD EPYC).", "vdW-DF2 relaxation (115 atoms): 291 s on 8 vCPUs (AMD EPYC).", "vdW-DF2 single point (115 atoms): 140 s on 8 vCPUs (AMD EPYC)."]}